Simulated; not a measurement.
{"title": "Diffusion of Au through WC, by W vacancies", "series": ["Au in conducting carbides, on a metal's site", "Guests in WC, on the W site"], "method": "Plane-wave PAW DFT in our DFT code, in a neutral periodic cell of the ideal crystal, of fixed size, at 0 K, with no zero-point energy or spin–orbit coupling. The learned potential PET-OMat-S 1.0 proposed starting structures, and gives none of the values. r²SCAN relaxed them with quicker settings: a 2×2×2 k-mesh, a smearing of 0.2 eV, coarser grids, larger cores for a host's late metals, and plane waves that fade out around 390 eV. r²SCAN's energies are single points at those structures, on a 6×6×6 mesh (interpolated from a coarser one) with that cutoff at 450 eV and a search for lower electronic and magnetic states, and are extrapolated from a smearing of 0.1 eV to none. PBEsol, RPBE and optB86b-vdW gave single points on the coarse mesh, with spin only where r²SCAN has moments and with those structures stretched to each one's own lattice, and take r²SCAN's correction for the mesh.", "search": "The potential found 22 forms and tried 130 paths between them. r²SCAN then made 16 relaxations, screened the saddles that could matter by single points, and made 6 climbing-image elastic bands, from bent starts. No saddle's vibrations were calculated. The search allows one vacancy, within 5.2 Å of the guest, and at most one host atom on a wrong site, so it leaves out clusters of vacancies. This is diffusion through the perfect lattice, while in a real film grain boundaries are often much faster.", "definitions": "The migration barrier is the highest saddle of the lowest path found on which the guest can travel without end, over the defect's lowest form. The pair has to travel as a whole, so the vacancy must also get round the guest, or leave it and come back. A binding energy is positive where the two attract. The activation energies are the highest saddle over the lone guest on its site, with and without the cost of making the vacancy, and hold at low temperature while few guests are paired. But where a vacancy costs less than the binding energy, most guests on these sites are paired in equilibrium, so the one with equilibrium vacancies counts from the pair, and equals the migration barrier. Clusters aren't allowed for. A guest that prefers another sort of site has to pay that difference too. A removed host atom goes to a reservoir at either of two limits. Each is where the host meets that pure element (body-centred cubic W; diamond) or, if that comes first, where the other element's vacancies cost nothing. Each method has its own limits, which are named as in r²SCAN. These are outer bounds, which ignore antisites, the host's other compounds and any that the guest would form. A relaxation volume is by how much the defect would swell the crystal at a fixed shape (which the bulk modulus also assumes), and directions are on the conventional cell's three axes.", "known_errors": "Against measurements, the main method's activation energies with equilibrium vacancies, taken at a pure element's chemical potential or midway between the two and not at these records' narrower limits, were 51% off on average (2.25 eV, and at worst 101% too high, for Mo in MoSi₂) for 10 cases in TiC, ZrC, NbC, NiAl, MoSi₂, TiSi₂, CoSi₂ and TiN, and 9 were too high. That misses our mark for the values. The other functionals erred alike. The cell's size and the search's limits explain a part. The rest, which wasn't tested, is probably that real samples are off stoichiometry, and diffuse by clusters of defects or along boundaries. So diffusion in a real film may be many decades faster. The barrier wasn't checked apart from the other terms. In tests, a final mesh 1.6 times as dense moved 9 barriers by 0.01 eV on average (0.4% of their size, and 0.03 eV at most), and 21 vacancies' formation energies by 0.03 eV on average (1.4% of their size, and 0.13 eV at most). Cells of twice the size moved 14 barriers by 0.09 eV on average (3.0% of their size, and 0.39 eV at most), and 12 vacancies' formation energies by 0.07 eV on average (2.3% of their size, and 0.29 eV at most). VASP in our DFT code's place moved 7 barriers by 0.01 eV on average (0.3% of their size, and 0.02 eV at most), and 4 vacancies' formation energies by 0.01 eV on average (0.3% of their size, and 0.02 eV at most). The search can miss a lower path or form. Of 53 routes that a test searched again, twice as hard and with other potentials, 4 ended with a saddle or a resting form over 0.1 eV lower, and 2 with one that much higher, by up to 23% of the barrier. Binding energies are less sure in proportion. The denser mesh moved 7 of them by 0.03 eV on average (9% of their size, and 0.06 eV at most), and the larger cells moved 10 by 0.04 eV (10%, and 0.14 eV at most).", "host": {"name": "WC", "structure": "WC type", "space_group": "P-6m2 (187)", "r²SCAN lattice constants, Å": [2.913, 2.913, 2.836], "r²SCAN bulk modulus, GPa": 404, "supercell": "128 sites, at least 11.34 Å from their images", "formation energy, eV per atom": {"r²SCAN": -0.23, "PBEsol": -0.25, "RPBE": -0.2, "optB86b-vdW": -0.25}, "r²SCAN mean Bader charges, e": {"W": 1.49, "C": -1.49}, "r²SCAN chemical potentials, in eV from the pure elements'": {"W-rich": {"W": 0.0, "C": -0.46}, "C-rich": {"W": -0.46, "C": 0.0}}}, "values": {"migration barrier, eV": {"r²SCAN": 4.31, "PBEsol": 4.22, "RPBE": 4.15, "optB86b-vdW": 4.15}, "vacancy's formation energy, eV": {"against pure W": {"r²SCAN": 6.5, "PBEsol": 6.75, "RPBE": 6.06, "optB86b-vdW": 6.54}, "W-rich": {"r²SCAN": 6.5, "PBEsol": 6.75, "RPBE": 6.06, "optB86b-vdW": 6.54}, "C-rich": {"r²SCAN": 6.04, "PBEsol": 6.26, "RPBE": 5.66, "optB86b-vdW": 6.05}}, "activation energy with equilibrium vacancies, eV": {"W-rich": {"r²SCAN": 9.58, "PBEsol": 9.79, "RPBE": 9.02, "optB86b-vdW": 9.5}, "C-rich": {"r²SCAN": 9.12, "PBEsol": 9.3, "RPBE": 8.61, "optB86b-vdW": 9.01}}, "binding energy of the lowest pair, eV": {"r²SCAN": 1.23, "PBEsol": 1.18, "RPBE": 1.19, "optB86b-vdW": 1.19}, "activation energy at a fixed concentration of vacancies, eV": {"r²SCAN": 3.08, "PBEsol": 3.04, "RPBE": 2.96, "optB86b-vdW": 2.96}, "r²SCAN binding energy of a pair 5.05 Å apart, partly with the quicker settings, eV": 0.18, "the path's highest hop that moves the guest": {"in which": "the guest moves 2.69 Å", "its top over the lowest pair, eV": {"r²SCAN": 3.15, "PBEsol": 3.19, "RPBE": 2.98, "optB86b-vdW": 3.09}}, "directions": "That barrier is for travel within the (0 0 1) plane or any equivalent. A vacancy that goes further than 5.2 Å from the guest wasn't tried, and might open more directions at that barrier.", "migration barrier in all three dimensions (an upper bound), eV": {"r²SCAN": 4.83, "PBEsol": 4.77, "RPBE": 4.52, "optB86b-vdW": 4.67}, "agreement": "r²SCAN, PBEsol, RPBE and optB86b-vdW put the migration barrier from 4.15 to 4.31 eV, a spread of 4% of r²SCAN's value."}, "rates": {"about": "Each is log₁₀ of a rate in s⁻¹, as ν exp(−E/kT) with that functional's energy. ν is 3.4 THz, the frequency in a sine-shaped well of the limiting hop's r²SCAN height, length and mass. That leaves out the entropy and the number of equivalent hops, which can add two or more decades, and an error of 0.1 eV is 0.75 decades at 400 °C.", "one pair's passages over the highest saddle": {"100 °C": {"r²SCAN": -45.6, "PBEsol": -44.5, "RPBE": -43.5, "optB86b-vdW": -43.6}, "400 °C": {"r²SCAN": -19.7, "PBEsol": -19.1, "RPBE": -18.5, "optB86b-vdW": -18.6}, "800 °C": {"r²SCAN": -7.7, "PBEsol": -7.3, "RPBE": -6.9, "optB86b-vdW": -7.0}}}, "the lowest form, in r²SCAN": {"form": "The guest is on a site of W, 0.36 Å from its centre. Empty site: W (2.5 Å from the guest).", "guest's nearest atoms' distances, Å": {"C": [2.17, 2.17, 2.17, 2.59, 2.6, 2.6]}, "guest's Bader charge, e": 0.1, "guest's Bader volume, Å³": 16.4, "guest's moment, μB": 0.0, "relaxation volume, Å³": 1.2, "atoms around the guest (x y z from it, Å)": "C 1.65 -0.95 1.04; C 0.00 1.91 1.04; C -1.65 -0.95 1.04; C 1.56 -0.90 -1.86; C -0.01 1.81 -1.86; C -1.57 -0.90 -1.86; W 2.91 -0.02 -0.36; W 1.47 -2.52 -0.36; W 1.44 2.54 -0.36; W -1.48 -2.51 -0.36; W -1.45 2.54 -0.37; W -2.92 -0.02 -0.37; W -0.01 0.00 -3.15"}, "the highest saddle, in r²SCAN": {"on a hop in which": "an atom of W moves 2.88 Å", "that atom's nearest atoms' distances, Å": {"C": [1.93, 2.06, 2.18, 2.41, 2.47]}, "guest's nearest atoms' distances, Å": {"C": [2.11, 2.18, 2.32, 2.4, 2.42, 2.6], "W": [2.54, 2.67, 2.72]}, "guest's Bader charge, e": -0.03, "guest's Bader volume, Å³": 14.3, "guest's moment, μB": 0.0, "relaxation volume, Å³": 2.2, "atoms around the guest (x y z from it, Å)": "C -1.34 -0.84 1.40; C -1.28 -0.81 -1.57; C 0.28 1.83 1.40; C 1.81 -0.76 1.38; C 0.43 1.83 -1.52; W 2.32 0.98 -0.29; C 1.93 -0.73 -1.59; W -2.67 0.08 -0.10; W -1.19 -2.45 -0.10; W 0.30 0.11 2.75; W -1.08 2.63 -0.08; W 0.34 0.11 -2.90; W 1.80 -2.34 -0.10; C -2.60 1.80 1.31; C -2.57 1.80 -1.50"}, "path": {"about": "Energies here are r²SCAN's with the quicker settings, over form A, which is the lowest with the final ones. These hops can be repeated without end, and each round advances the guest by 2.52 Å along [1 -1 0] on average.", "forms": {"A": {"energy, eV": 0.0, "form": "The guest is on a site of W, 0.36 Å from its centre. Empty site: W (2.5 Å from the guest)."}, "B": {"energy, eV": 0.53, "form": "The guest is on a site of W, 0.12 Å from its centre. Empty site: W (2.8 Å from the guest)."}}, "hops": [{"from": "B", "to": "B", "in which": "an atom of W moves 2.88 Å", "top, eV": 4.26}, {"from": "B", "to": "B", "in which": "an atom of W moves 2.83 Å", "top, eV": 4.03}, {"from": "B", "to": "B", "in which": "the guest moves 2.69 Å", "top, eV": 3.13}]}, "run_times": ["r²SCAN relaxation of the perfect supercell, in our DFT code (128 atoms): 47 s on 16 vCPUs (AMD EPYC).", "r²SCAN single points at the full cutoff, on the fine mesh with a search for lower electronic states, and on the coarse mesh, in our DFT code, 9 runs (127 to 128 atoms): 473 to 1,797 s each on 16 vCPUs (AMD EPYC, Intel Xeon).", "single points in PBEsol, RPBE, optB86b-vdW, in our DFT code, 4 runs (127 to 128 atoms): 100 to 8,055 s each on 8 vCPUs (AMD EPYC, Intel Xeon).", "relaxations of a reference crystal or molecule in each functional, in our DFT code, 8 runs (1 to 8 atoms): 5 to 17 s each on 8 vCPUs (AMD EPYC, Intel Xeon).", "a search for forms and paths with the learned potential PET-OMat-S 1.0, which only proposes structures (127 atoms): 1,149 s on 8 vCPUs (Intel Xeon).", "a stretch of the search for the lowest path, which is many r²SCAN relaxations and elastic bands, in our DFT code, 3 runs (127 atoms): 41 to 3,184 s each on 16 vCPUs (AMD EPYC, AMD EPYC 9755, Intel Xeon).", "a search for single sites' forms with the learned potential PET-OMat-S 1.0, which only proposes structures, 2 runs (127 to 128 atoms): 46 to 351 s each on 4 vCPUs (AMD EPYC).", "r²SCAN relaxations of one site, in our DFT code, 2 runs (127 to 128 atoms): 47 to 69 s each on 8 vCPUs (AMD EPYC)."]}